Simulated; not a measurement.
{"formula": "SiC", "space_group": "P6_3mc", "property": "point defect", "of": {"defect": "Rh on C's site", "site": ["C", "2a", 0, 0, 0.1874]}, "method": {"name": "HSE06 supercell at one k-point, with the atoms relaxed from where r²SCAN left them after a search in PBEsol, and corrected for its size, with r²SCAN's changes of energy in a larger supercell of 184 atoms", "program": "VASP 6.6.1, with our DFT code for the band gap and the permittivities, and pydefect 0.10.1 for the correction", "known_error": "Twelve levels of V to Ni in five semiconductors, none an oxide or halide, lay 0.2 eV too near the valence band on average and up to 0.75; those tests had no larger supercell, no relaxation in the hybrid and no 4d or 5d guest. This method failed a later check on impurities of many sorts, though it would have passed without the cases in Ge. It missed 11 of 52 measured levels, and we allowed at most a fifth. With each missed one put at a band edge, it was off by 17% of the gap on average, and a guess of mid-gap by 24%. That leaves out 54 more, which it hadn't settled or hadn't been run for. Of the 33 in hosts other than Ge it missed 2, and was off by 9%, against that guess's 24%."}, "notes": ["Where Rh has a partly filled d or f shell, its levels are less sure, since its starting structures and spins come from semilocal functionals, and a hybrid too can misplace such a shell.", "Only the nearest neighbours are listed, so longer bonds may be left out. An element's sites are numbered in the order in which the structure lists them.", "The remaining notes are on the crystal's structure and ground state.", "A crystal with this formula and space group has been made, but this one began from another, predicted structure, and needn't have the same arrangement of atoms.", "The gap in r²SCAN is typically 20 to 30% too narrow, by our tests."], "caution": "Some of these results are doubtful; see the notes after them.", "structure": {"cell": {"a": 3.078, "c": 10.076}, "sites": [["Si", "2a", 0, 0, 0], ["Si", "2b", "1/3", "2/3", 0.2501], ["C", "2a", 0, 0, 0.1874], ["C", "2b", "1/3", "2/3", 0.4381]], "relaxed_in": "r²SCAN", "starting_structure": "a calculated one from the Alexandria database"}, "values": {"host_band_gap_eV": 3.14, "stable_charges": [1, 0, -1], "transition_levels": [{"charges": "+1/0", "above_valence_band_eV": 2.5, "below_conduction_band_eV": 0.65}, {"charges": "0/-1", "above_valence_band_eV": 2.61, "below_conduction_band_eV": 0.53}], "capture_of_a_carrier": {"charge_before": 0, "captures": "hole", "zero_phonon_line_eV": 2.5, "relaxation_energy_eV": 0.96, "mean_phonon_energy_meV": 49, "huang_rhys_factor": null, "classical_barrier_to_nonradiative_capture_eV": 0.61, "emission_peak_if_radiative_eV": 1.54, "emission_width_at_300_K_eV": 0.59}}, "ground_state": {"method": "r²SCAN", "program": "our DFT code", "energy_above_hull_meV_per_atom": 0, "magnetic_order": "none"}, "notes_on_the_results": {"notes": ["Charges from +1 to −3 were calculated, in a supercell of 96 atoms whose images lie 10.1 Å apart. There, at one mean-value k-point, away from Γ, VASP relaxed 41 defect structures with PBEsol, and then, with r²SCAN, the best at each charge that the defect held. A relaxation stops, often at its first step in the second functional, once it is predicted to gain under 4 meV more in the first or 8 meV in the second, and that gain is counted. One that runs out of steps may have up to 50 meV left. The size correction (after Kumagai and Oba) uses a static permittivity of 9.8 to 10.4 by axis. Each of two sites of C had its own search through the charges. The numbers here are for the site C1, on which the defect costs least in r²SCAN, to within 0.05 eV, at a charge of 0.", "VASP then relaxed the perfect cell and three of the defect's structures in HSE06, on the same lattice. The perfect cell's atoms hardly moved. The valence-band top is the perfect cell's highest level, moved by r²SCAN's step from its k-point to the true top, and the gap of 3.1 eV is HSE06's by our DFT code.", "With r²SCAN, VASP also relaxed the states that are stable or nearly so in a larger supercell, of 184 atoms whose images lie 13.0 Å apart, and corrected them likewise. That changed their energies by −0.05 eV at +1, +0.02 eV at 0 and +0.06 eV at −1. HSE06 wasn't run in that cell, and its energies at those charges are given the same changes.", "As the Fermi level rises through the gap, the defect's charge goes from +1 to 0, then −1. (+1/0) lies 2.50 eV above the valence-band top and 0.65 eV below the conduction-band bottom. (0/−1) lies 2.61 eV above the valence-band top and 0.53 eV below the conduction-band bottom.", "Counting from the valence-band top, the study from r²SCAN's energies, in the same gap, has (+1/0) at 2.53 eV; (0/−1) at 2.73 eV.", "At a charge of −1, it has 4 Si at 2.22 to 2.25 Å and 2 C at 2.69 Å, where C had 4 Si at 1.89 Å, and lies 0.6 Å off the site, and one Si atom has moved 0.9 Å away from the defect's site. At a charge of 0, with one unpaired electron and 46% of the atoms' spin on one Si, it has 4 Si at 2.21 Å, where C had 4 Si at 1.89 Å, and lies 0.5 Å off the site, and one Si atom has moved 0.8 Å away from the defect's site. At a charge of +1, it has 4 Si at 2.21 to 2.26 Å, where C had 4 Si at 1.89 Å, and lies 0.5 Å off the site, and one Si atom has moved 0.9 Å away from the defect's site.", "The defect's own relaxation in HSE06 gained 0.01 eV at +1, 0.01 eV at 0 and 0.01 eV at −1.", "At a charge of 0 the defect can capture a hole from the valence-band top, which frees 2.50 eV. The atoms then move, by 9.7 amu^½ Å in mass-weighted distance, and give 0.96 eV to phonons, so the emission peaks at 1.54 eV. Of that relaxation, 0.08 eV is the correction for the cell's size, mostly for the ions' polarisation beyond it. The motion and its forces are only those within the cell. By the forces that set off that motion, the phonons' mean energy is 49 meV, and so the Huang–Rhys factor is 20. That makes the band 0.51 eV wide at half its height in the cold, and 0.59 eV at 300 K. The two states' parabolas cross 0.61 eV up, which is the classical barrier to capture without light. Any error in HSE06's gap passes into these energies. Stiff modes rule the phonons' mean energy, and far softer ones the atoms' motion, so that Huang–Rhys factor can't be trusted. This isn't the light of a transition within Rh's own d or f shells, which wasn't calculated. In our one test, HSE06 put the emission of C in GaN 0.6 eV too low.", "The levels on the other site are only for information, and are from r²SCAN's energies in the first supercell, counted from HSE06's valence-band top. On C2 it costs 0.31 eV more in mid-gap, and has (+1/0) at 2.27 eV; (0/−1) unsettled at 2.78 eV.", "The charge 0 is stable by only 0.05 eV, which is within this method's error, so it may not be stable at all. HSE06 often makes so wide a gap too narrow, by a few tenths of an eV or, in the widest, by over 2 eV, so levels may lie further from one edge or both than is given, and one just inside the true gap may be missed.", "The functionals r²SCAN, HSE06 and DD-RSH-CAM agree that this defect can turn positive (a donor level) or negative (an acceptor level), and that it is stable at a charge of +1, 0 and −1. A level counts here however deep it is, and needn't dope the crystal. Of the levels that can be compared, (0/−1) differs most: r²SCAN, HSE06 and DD-RSH-CAM put it 87%, 83% and 83% of the way up their gaps, and differ by 4% of the gap. These results aren't independent: each hybrid starts from r²SCAN's structures and spins and tries no other charge, and r²SCAN takes HSE06's band edges.", "Across a series of dopants on C's site in this crystal, r²SCAN, HSE06 and DD-RSH-CAM mostly agree on the trend of the levels that all three give as values. Among 26 dopants, 612 pairs of those levels have the same charges and lie at least 5% of the gap apart in some functional, and all three put 551 of these pairs in the same order. That leaves out any level that one of them doesn't settle, on which they may agree less. On whether a dopant can turn positive, negative, both or neither anywhere in the gap, they agree for 20 of the 24 whose stable charges all three give."]}, "run_times": {"this_property": ["Our DFT code, r²SCAN single point (8 atoms, 192 k-points): 10 s on 4 vCPUs (Intel Xeon).", "Our DFT code, HSE06 single point with band energies (8 atoms, 192 k-points, bands at 2 k-points): 10 s on 16 vCPUs (Intel Xeon).", "Our DFT code, r²SCAN single point with band energies (8 atoms, 300 k-points, bands at 4 k-points): 7 s on 4 vCPUs (Intel Xeon).", "Our DFT code, r²SCAN DFPT Γ-point phonons, permittivity and Born charges with their ground state (8 atoms, 192 k-points, further k-points of its own for the field's response): 13 s on 16 vCPUs (Intel Xeon).", "pydefect, finite-size charge corrections, 52 runs: 1 to 6 s each on 4 vCPUs (AMD EPYC), summing to 1.8 min.", "Its runs, timed or not, include those on the perfect crystal, and the semilocal search for the defect's structures."]}}